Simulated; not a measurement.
{"formula": "Pd5AgP", "space_group": "P4/mmm", "property": "relaxed structure and formation energy", "method": {"name": "r²SCAN", "program": "dft", "known_error": "On alloys and other crystals with few anions or none in our tests, it missed measured formation enthalpies by 0.05 eV per atom and volumes by 1.5% on average."}, "notes": ["A learned potential took the relaxation's first steps, and DFT finished it. No distortion of lower symmetry was looked for, except any that an order of spins or orbitals brings, so the crystal may be unstable against one.", "The hull is built from a list of measured and predicted phases of these elements, in the same method. Most of those were relaxed by a learned potential and then loosely by DFT, which in a few left the potential's cell as it was.", "In our tests the cohesive energies of 22 transition metals missed by 0.4 eV per atom on average, and a compound carries its elements' errors in proportion.", "The states at the Fermi level are averaged over about 0.1 eV.", "A label such as Pd1 counts that element's sites, in the structure's order.", "Our list of phases has no other structure of this formula, so none was compared."], "values": {"formation_energy_eV_per_atom": -0.326, "energy_above_hull_meV_per_atom": 6, "cohesive_energy_eV_per_atom": 4.15, "band_gap_eV": 0.0, "states_at_fermi_level_per_eV_per_atom": 0.38, "unenhanced_sommerfeld_coefficient_mJ_per_K2_per_mol_of_atoms": 0.9, "density_g_per_cm3": 10.42, "volume_Å3_per_atom": 15.27, "magnetic_order": "none", "dimensions_of_bonding": 3, "is_polar": false, "nearest_neighbours_Å": {"Pd–P": 2.41, "Pd–Ag": 2.78}, "neighbours": {"Pd1": "4 Ag at 2.78 Å and 8 Pd at 2.86 Å [cuboctahedron]", "Pd2": "2 P at 2.41 Å (109° apart), 7 Pd (5 at 2.78 and 2 at 2.86 Å) and 2 Ag at 2.86 Å", "Ag": "12 Pd (4 at 2.78 and 8 at 2.86 Å) [cuboctahedron]", "P": "8 Pd at 2.41 Å [PPd₈ cube]"}, "shortest_distances_of_other_pairs_Å": {"Ag–Ag": 3.93}, "lowest_mixture_of_other_formulas": [{"formula": "Pd20Ag3P6", "space_group": "Fm-3m", "share_of_atoms": 0.436, "formation_energy_eV_per_atom": -0.448, "structure_is_by_analogy": true}, {"formula": "Pd6P", "space_group": "P2_1/c", "share_of_atoms": 0.368, "formation_energy_eV_per_atom": -0.331, "structure_is_from": "the Materials Project"}, {"formula": "PdAg", "space_group": "R-3m", "share_of_atoms": 0.196, "formation_energy_eV_per_atom": -0.076, "structure_is_from": "the Materials Project"}], "energy_above_that_mixture_meV_per_atom": 6}, "structure": {"cell": {"a": 3.927, "c": 6.932}, "sites": [["Pd", "1a", 0, 0, 0], ["Pd", "4i", 0, 0.5, 0.2995], ["Ag", "1c", 0.5, 0.5, 0], ["P", "1b", 0, 0, 0.5]], "relaxed_in": "r²SCAN", "before_relaxation": {"source": "a calculated one from the Materials Project", "space_group": "P4/mmm", "cell": {"a": 3.969, "c": 7.005}, "sites": [["Pd", "1a", 0, 0, 0], ["Pd", "4i", 0, 0.5, 0.3005], ["Ag", "1c", 0.5, 0.5, 0], ["P", "1b", 0, 0, 0.5]]}}, "notes_on_the_results": {"notes": ["The formation energy is relative to fcc Pd (ferromagnetic in r²SCAN, unlike the real metal; the moments lower it by about 10 meV per atom), fcc Ag and black P (measured enthalpies start from red P or else from white P, which lies higher).", "The relaxed crystal is itself among the listed phases, one from the Materials Project, and the Materials Project or the COD lists a sample in its space group.", "No lower state came from starting with parallel spins."]}, "run_times": {"relaxation_and_ground_state": ["r²SCAN single point, 5 runs (7 atoms): from 6 s (294 k-points, light settings) to 35 s (294 k-points, spin-polarised, light settings) on 4 vCPUs (Intel Xeon), summing to 1.9 min.", "r²SCAN relaxation (7 atoms, 384 k-points, 5 steps): 47 s on 4 vCPUs (Intel Xeon 6975P-C).", "r²SCAN single point with band energies (7 atoms, 392 k-points, bands at 205 k-points): 3 s on one H100 GPU.", "Together these used 11 vCPU-minutes and 3 s of an H100."]}}